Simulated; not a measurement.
{"formula": "EuOsO4", "space_group": "P-1", "property": "relaxed structure and formation energy", "method": {"name": "r²SCAN", "program": "dft", "known_error": "On oxides and halides in our tests, it missed measured formation enthalpies by 0.07 eV per atom and volumes by 1% on average. Its competing phases and elements may have used any of our builds. Put on one zero, their energies agreed within 0.13 meV per atom in nine of ten, but about one magnetic run in fifty ended in another state."}, "notes": ["A learned potential took the relaxation's first steps, and DFT finished it. No distortion of lower symmetry was looked for, except any that an order of spins or orbitals brings, so the crystal may be unstable against one.", "The hull is built from a list of measured and predicted phases of these elements, in the same method. Most of those were relaxed by a learned potential and then loosely by DFT, which in a few left the potential's cell as it was.", "In our tests the cohesive energies of 22 transition metals missed by 0.4 eV per atom on average, and a compound carries its elements' errors in proportion.", "A label such as Eu1 counts that element's sites, in the structure's order.", "The formation energy is relative to distorted bcc Eu (antiferromagnetic in r²SCAN), hcp Os and O₂ molecules.", "r²SCAN can make the volume of a compound of divalent Eu 5% too small. It also binds trivalent Eu too weakly, by about 0.6 eV for each Eu atom beyond its usual error, in our test against measurement.", "The calculation leaves out spin–orbit coupling, which is strong on Os, and can change or remove the moments, and with them the order and any gap.", "r²SCAN can give a metal moments that are too large, or that the real one lacks, and can choose the wrong order."], "caution": "Some of these results are doubtful; see the notes after them.", "values": {"formation_energy_eV_per_atom": -2.055, "energy_above_hull_meV_per_atom": 0, "cohesive_energy_eV_per_atom": 5.67, "band_gap_eV": 0.0, "states_at_fermi_level_per_eV_per_atom": 0.46, "unenhanced_sommerfeld_coefficient_mJ_per_K2_per_mol_of_atoms": 1.09, "density_g_per_cm3": 8.85, "volume_Å3_per_atom": 12.71, "magnetic_order": "ferrimagnetic", "kind_of_order_is_decided_in_this_method": false, "net_moment_μB_per_formula_unit": 6.0, "dimensions_of_bonding": 3, "is_polar": false, "nearest_neighbours_Å": {"Os–O": 1.88, "Eu–O": 2.24}, "neighbours": {"Eu1": "7 O at 2.24 to 2.60 Å [2 more O at 3.33 to 3.39 Å]", "Eu2": "8 O (7 at 2.32 to 2.52 and 1 at 3.05 Å) [1 more O at 3.51 Å]", "Os1 and Os2": "6 O at 1.88 to 1.96 Å [OsO₆ octahedron, angles 83 to 100°]", "O1, O2 and O8": "1 Os at 1.95 to 1.96 Å and 3 Eu at 2.32 to 2.58 Å", "O3": "2 Os at 1.92 Å (150° apart) and 1 Eu at 3.05 Å", "O4, O5 and O6": "2 Os at 1.93 to 1.96 Å (143 to 151° apart) and 1 Eu at 2.40 to 2.60 Å", "O7": "1 Os at 1.88 Å and 2 Eu at 2.24 and 2.36 Å"}, "shortest_distances_of_other_pairs_Å": {"Eu–Os": 3.41, "Os–Os": 3.7, "Eu–Eu": 3.75}, "lowest_mixture_of_other_formulas": [{"formula": "Eu2OsO6", "space_group": "P2_12_12_1", "share_of_atoms": 0.462, "formation_energy_eV_per_atom": -2.328, "structure_is_by_analogy": true}, {"formula": "Eu4Os6O19", "space_group": "I23", "share_of_atoms": 0.372, "formation_energy_eV_per_atom": -1.895, "structure_is_by_analogy": true}, {"formula": "EuOs3O9", "space_group": "P2_1/m", "share_of_atoms": 0.167, "formation_energy_eV_per_atom": -1.549, "structure_is_by_analogy": true}], "energy_above_that_mixture_meV_per_atom": -18}, "structure": {"cell": {"a": 5.448, "b": 7.51, "c": 7.614, "alpha": 78.67, "beta": 86.77, "gamma": 89.87}, "sites": [["Eu", "2i", 0.2037, 0.4036, 0.318], ["Eu", "2i", 0.2601, 0.8979, 0.3685], ["Os", "2i", 0.2458, 0.2952, 0.8308], ["Os", "2i", 0.2814, 0.7982, 0.8335], ["O", "2i", 0.024, 0.8698, 0.6664], ["O", "2i", 0.0547, 0.3253, 0.6177], ["O", "2i", 0.0588, 0.7859, 0.0405], ["O", "2i", 0.1746, 0.5496, 0.8299], ["O", "2i", 0.3565, 0.0507, 0.8258], ["O", "2i", 0.4189, 0.2897, 0.0479], ["O", "2i", 0.465, 0.635, 0.3132], ["O", "2i", 0.4985, 0.1765, 0.3835]], "relaxed_in": "r²SCAN", "before_relaxation": {"source": "a guess, made by putting other elements into another crystal's structure, and relaxing or resizing it with learned potentials", "space_group": "P2_1/c", "cell": {"a": 7.857, "b": 5.433, "c": 7.579, "beta": 103.74}, "sites": [["Eu", "4e", 0.1295, 0.2201, 0.4043], ["Os", "4e", 0.3337, 0.747, 0.2072], ["O", "4e", 0.1386, 0.5095, 0.1832], ["O", "4e", 0.1496, 0.5141, 0.6332], ["O", "4e", 0.3205, 0.6495, 0.9541], ["O", "4e", 0.4948, 0.0096, 0.7872]]}}, "notes_on_the_results": {"notes": ["The states at the Fermi level are averaged over about 0.1 eV. Its bands overlap so little that this average may be what gives it most of them, so they and the Sommerfeld coefficient are only rough.", "The crystal's relaxation moved far from the starting structure.", "The crystal's relaxation began in space group P2_1/c with 24 atoms in the primitive cell, and didn't keep that symmetry.", "Through its 7 O, Eu1 shares edges with 4 Eu and 3 Os, and corners with 1 Eu and 3 Os. Through its 8 O, Eu2 shares edges with 5 Eu and 4 Os, and corners with 1 Eu and 2 Os. Through its 6 O, Os1 shares edges with 3 Eu, and corners with 3 Eu and 4 Os (Os–O–Os 143 to 151°). Through its 6 O, Os2 shares edges with 4 Eu, and corners with 2 Eu and 4 Os (Os–O–Os 143 to 151°).", "Another structure of this formula, one built by analogy with a form of SmOsO₄, in space group P2_1/c, lies 4 meV per atom above the crystal, which counts as a tie, and has nearly the same volume.", "Its Eu has a moment of about 6 μB, which marks it as trivalent, or nearly so. The real trivalent ion has no moment in its ground state, since its orbital moment, which is left out here, cancels its spin. r²SCAN also puts its one empty majority-spin 4f level at or just above the Fermi level, which closes any real gap or makes it far too narrow.", "The magnetic order is undecided, since the lowest states are too close to rank with confidence.", "Any gap is under 0.05 eV, as the valence and conduction bands touch or nearly do. They are at most 0.02 eV apart. r²SCAN puts europium's filled 4f states too high, which often closes a gap, and then makes its magnetic order unreliable. In that functional the crystal's electrons nearly fill whole bands, so the real one may well be a semiconductor.", "Its bands and formation energy have no values with spin–orbit coupling, since the run with it ended with other moments than the run without, which may or may not be the coupling's doing. Those runs have no gap, with the coupling or without it."]}, "run_times": {"relaxation_and_ground_state": ["The learned potential PET-OMat, first guess at the structure, which DFT may not use (24 atoms): 9 s on 4 vCPUs (Intel Xeon).", "r²SCAN single point (24 atoms, 32 k-points, spin-polarised): 32 s on 4 vCPUs (Intel Xeon).", "r²SCAN single point, 76 runs (spin-polarised): from 12 s to 2.2 min (both of those: 24 atoms, 90 k-points, light settings) on 16 vCPUs, summing to 53 min.", "r²SCAN relaxation, 13 runs (spin-polarised): from 44 s (24 atoms, 120 k-points, 7 steps) to 3.5 min (24 atoms, 120 k-points, 10 steps) on 16 vCPUs, summing to 24 min.", "r²SCAN relaxation (24 atoms, 120 k-points, spin-polarised, 22 steps): 26 min on 16 vCPUs (Intel Xeon).", "r²SCAN single point (24 atoms, 32 k-points, spin-polarised): 74 s on 16 vCPUs (Intel Xeon).", "r²SCAN single point with band energies, 4 runs (24 atoms, 280 k-points, spin-polarised): from 80 s (bands at 30 k-points) to 2.2 min (bands at 184 k-points) on 16 vCPUs (Intel Xeon), summing to 6.8 min.", "r²SCAN single point with density of states (24 atoms, 64 k-points, 512-point k-mesh for the density of states, spin-polarised): 4.0 min on 16 vCPUs (Intel Xeon).", "r²SCAN+SOC single point with density of states, with its SCF unconverged (24 atoms, 64 k-points, 512-point k-mesh for the density of states): 17 min on 16 vCPUs (Intel Xeon).", "r²SCAN+SOC single point with density of states (24 atoms, 64 k-points, 512-point k-mesh for the density of states): 38 min on 32 vCPUs (Intel Xeon).", "Together these used 55 vCPU-hours."]}}